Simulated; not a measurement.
{"formula": "Na3Mg2TcO6", "space_group": "C2/m", "property": "effective masses", "method": {"name": "r²SCAN without spin–orbit coupling or phonons, as the bare bands' conductivity masses, averaged over each edge's carriers at 300 K", "program": "The DFT code and BoltzTraP2 26.3.1"}, "notes": ["A carrier's mass is the harmonic mean over directions.", "The distance to the next band is the least at one k-point, among the states within 0.1 eV of the edge.", "The masses are averaged over magnetic domains.", "A density-of-states mass is that of one band with both spins which would hold as many carriers.", "The moments are held in their order, which a real crystal may have lost at 300 K. Another order, even of nearly the same energy, can halve or double a heavy mass.", "Coordinates of k are in the reciprocal axes of the conventional cell.", "The remaining notes are on the crystal's structure and ground state.", "r²SCAN can choose the wrong magnetic order, or give one to a crystal that really has none."], "caution": "Some of these results are doubtful; see the notes after them.", "values": {"electron_mass_mₑ": 6.6, "electron_masses_by_direction_mₑ": {"at 3° from the normal to the bc plane": 5.3, "along b": 6.4, "at 3° from c": 9.2}, "electron_density_of_states_mass_mₑ": 5.3, "effective_density_of_conduction_states_at_300_K_per_cm3": 3e+20, "conduction_bottom_at": "near k = (0.23, 0.8, 0.34)", "distance_to_the_next_conduction_band_of_its_spin_eV": 3.6, "distance_to_the_conduction_bottom_of_the_other_spin_eV": 0.84, "hole_mass_mₑ": 3.8, "hole_masses_by_direction_mₑ": {"along b": 2.5, "at 6° from the normal to the bc plane": 3.9, "at 6° from c": 8.0}, "hole_density_of_states_mass_mₑ": 5.0, "effective_density_of_valence_states_at_300_K_per_cm3": 2.8e+20, "valence_top_at": "zone-boundary point k = (0.5, 0.5, 0)", "distance_to_the_next_valence_band_of_its_spin_eV": 0.18, "distance_to_the_valence_top_of_the_other_spin_eV": 1.68}, "structure": {"cell": {"a": 5.257, "b": 9.167, "c": 5.605, "beta": 108.27}, "sites": [["Na", "2a", 0, 0, 0], ["Na", "4g", 0, 0.3292, 0], ["Mg", "4h", 0, 0.1681, 0.5], ["Tc", "2d", 0, 0.5, 0.5], ["O", "4i", 0.2543, 0, 0.7003], ["O", "8j", 0.2265, 0.3411, 0.7042]], "relaxed_in": "r²SCAN", "starting_structure": "a calculated one from the Alexandria database"}, "ground_state": {"method": "r²SCAN", "program": "dft", "energy_above_hull_meV_per_atom": 1, "magnetic_order": "ferromagnetic"}, "notes_on_the_results": {"notes": ["The gap of these bands, 0.20 eV, is well under HSE06's, 1.58, but HSE06 can overstate the gaps of such compounds, so either may be the nearer.", "The real crystal may be a metal, without these band edges.", "The remaining notes are on the crystal's structure and ground state.", "A distortion to a lower symmetry strains the crystal by up to 0.6% and shifts atoms by up to 0.03 Å, which is averaged out in the structure that is given.", "Without a U, the gap in r²SCAN of a compound with moments on an open d shell can be several times too narrow."], "on_the_method": {"known_error": "We have no test on magnets or on bands as narrow as its electrons' and holes', whose masses depend strongly on the functional, and whose real carriers often hop as small polarons."}}, "run_times": {"this_property": ["r²SCAN single point with band energies, 6 runs (12 atoms, 7×7×7 k-mesh, spin-polarised): from 11 s (bands at 2 k-points) to 32 s (bands at 320 k-points) on 16 vCPUs, summing to 1.9 min.", "BoltzTraP2, band interpolation and Boltzmann transport (12 atoms, 3 bands, 770 irreducible k-points): 18 s on 4 vCPUs (AMD EPYC).", "Together these used 32 vCPU-minutes."]}}